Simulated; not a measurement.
{"formula": "ZrRhGe", "space_group": "P-62m", "property": "electric field gradients and quadrupole couplings", "method": {"name": "r²SCAN", "program": "dft", "known_error": "In our tests on 74 crystals, 83 quadrupole couplings of various elements lay typically 10% from the measured ones, and within 25% four times in five, though small ones can be far off."}, "notes": ["The gradients are for atoms at rest. Vzz is the tensor's principal value of largest size. A coupling is the size of eQVzz/h, for the isotope's tabulated quadrupole moment Q (Stone, IAEA, INDC(NDS)-0833, 2021). A site's number counts its element's sites in the structure's order."], "caution": "Some of these results are doubtful; see the notes after them.", "values": {"sites": {"Zr": {"Vzz_1e21_V_per_m2": 1.02, "asymmetry": 0.46, "isotope": "91Zr", "quadrupole_coupling_size_MHz": 4.33, "highest_NQR_line_MHz": 1.25}, "Rh": {"Vzz_1e21_V_per_m2": -2.66, "asymmetry": 0.69}, "Ge1": {"Vzz_1e21_V_per_m2": -6.45, "asymmetry": 0.0, "Vzz_axis": "along c", "isotope": "73Ge", "quadrupole_coupling_size_MHz": 30.6, "highest_NQR_line_MHz": 5.1}, "Ge2": {"Vzz_1e21_V_per_m2": -3.76, "asymmetry": 0.0, "Vzz_axis": "along c", "isotope": "73Ge", "quadrupole_coupling_size_MHz": 17.8, "highest_NQR_line_MHz": 2.97}}}, "structure": {"cell": {"a": 6.603, "c": 3.965}, "sites": [["Zr", "3f", 0.4252, 0, 0], ["Rh", "3g", 0.7543, 0, 0.5], ["Ge", "1a", 0, 0, 0], ["Ge", "2d", "1/3", "2/3", 0.5]], "relaxed_in": "r²SCAN", "starting_structure": "a calculated one from the Open Quantum Materials Database"}, "ground_state": {"method": "r²SCAN", "program": "dft", "energy_above_hull_meV_per_atom": 18, "magnetic_order": "none"}, "notes_on_the_results": {"notes": ["By Löwdin's projections, Ge1's p orbital along the axis of Vzz holds 1.10 electrons, and the two across it 1.01 each on average; Ge2's p orbital along the axis of Vzz holds 1.10 electrons, and the two across it 1.05 each on average. These counts move charge from anions to cations, so they compare only between sites with like neighbours, and to about 0.03 electron. In our tests an imbalance of under 0.2 electron followed the gradient poorly.", "At Zr and Rh, a coarser mesh of k-points may change the gradient by up to a quarter, or by 0.04 × 10²¹ V/m² where it is small.", "The remaining notes are on the crystal's structure and ground state.", "The crystal lies 18 meV per atom above another structure of this formula, one from the Materials Project in space group Pnma."]}, "run_times": {"this_property": ["r²SCAN single point with electric field gradients (9 atoms, 3,087 k-points): 26 s on 16 vCPUs (Intel Xeon).", "r²SCAN single point with electric field gradients (9 atoms, 1,600 k-points): 48 s on 4 vCPUs (Intel Xeon).", "r²SCAN single point (9 atoms, 832 k-points): 45 s on 4 vCPUs (Intel Xeon).", "Together these used 13 vCPU-minutes."]}}